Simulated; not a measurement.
{"formula": "Cd", "space_group": "P6_3/mmc", "property": "relaxed structure and ground state", "method": {"name": "BLYP", "program": "dft", "in_general": "The crystal is relaxed with density functional theory in a plane-wave PAW code, using BLYP, a GGA functional, with spin. DFT starts from a learned potential's guess (PET-MAD or PET-OMat) where that lies near the starting structure, and from the starting structure too where the guess goes far. A few collinear magnetic orders are tried wherever a moment survives, and the relaxation keeps the starting symmetry unless such an order lowers it. All this is at 0 K, for perfectly ordered crystals, without zero-point energy, spin–orbit coupling, a Hubbard U or long-range dispersion forces."}, "structure": {"cell": {"a": 3.059, "c": 6.729}, "sites": [["Cd", "2c", "1/3", "2/3", 0.25]], "relaxed_in": "BLYP", "starting_structure": "a measured one from the Crystallography Open Database", "before_relaxation": {"space_group": "P6_3/mmc", "cell": {"a": 2.979, "c": 5.618}, "sites": [["Cd", "2c", "1/3", "2/3", 0.25]]}}, "values": {"volume_Å3_per_atom": 27.26, "density_g_per_cm3": 6.85, "formation_energy_eV_per_atom": 0.0, "band_gap_eV": 0.0, "magnetic_order": "none"}, "measured": ["Measured at an unlisted temperature: a = 2.979 Å and c = 5.618 Å (Wyckoff, Crystal Structures, volume 1, 1963; COD 9008490). The relaxed volume is 26.3% larger."], "notes_on_the_results": {"notes": ["Relaxed Cd: space group P6_3/mmc, 2 atoms in the primitive cell, 27.26 Å³ per atom, 6.85 g/cm³", "Neighbours: Cd has 6 Cd at 3.06 Å.", "The strongest bonds, judged by their lengths, form layers, and the shortest contact between those is Cd–Cd at 3.80 Å.", "Formation energy: 0.000 eV per atom, from hcp Cd (space group P6_3/mmc).", "Magnetism: no moments. No lower state came from starting with parallel spins.", "Band gap (BLYP): none, so it is a metal. The density of states at the Fermi level, averaged over about 0.1 eV, is 0.31 per eV per atom."]}, "run_times": {"this_calculation": ["BLYP single point, 3 runs (2 atoms): from 1 s (256 k-points, spin-polarised) to 5 s (1,372 k-points, spin-polarised, light settings) on 4 vCPUs, summing to 8 s.", "BLYP relaxation, 3 runs (2 atoms): from 9 s (4,840 k-points, 4 steps) to 12 s (2,601 k-points, 10 steps) on 4 vCPUs (AMD EPYC), summing to 32 s.", "BLYP single point with band energies (2 atoms, 1,014 k-points, bands at 300 k-points): 2 s on 4 vCPUs (AMD EPYC).", "Together these used 2.8 vCPU-minutes."]}}